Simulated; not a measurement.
{"formula": "Cu3VSe4", "space_group": "P-43m", "property": "infrared spectrum", "method": {"name": "r²SCAN, from the harmonic vibrations at Γ and the Born charges", "program": "dft", "known_error": "In our tests of r²SCAN on 200 measured infrared and Raman lines of 41 crystals, half of the frequencies were within 1.6% and nine in ten within 7%, soft ones worst, but no intensity was compared with a measurement."}, "notes": ["By symmetry, the optical modes are A1 + E, seen in Raman spectra alone; 4T2, seen in both Raman and infrared spectra; and 2T1, seen in neither.", "Only a few kinds of bond are examined in naming a mode's motion, so it may also stretch others.", "The lines are at their harmonic, transverse frequencies. Stability away from Γ wasn't calculated. Intensities are areas, averaged over directions and for a mole of the formula as it's written. A relative one has the largest as 100, and is null where symmetry forbids the line. Only the main shares of the kinetic energy are given.", "The remaining notes are on the crystal's structure and ground state.", "r²SCAN puts Cu's and Ag's filled d levels too high, so such a compound's gap is typically 0.6 to 1.1 eV too narrow, and can close."], "values": {"infrared_active_lines": 4, "strongest_line_cm-1": 350, "its_intensity_km_per_mol": 168, "total_intensity_km_per_mol": 228, "highest_polar_longitudinal_frequency_cm-1": 353, "lines": [{"frequency_cm-1": 76, "symmetry": "T1", "relative_intensity": null, "raman_active": false, "kinetic_energy": "Cu 58%, Se 42%"}, {"frequency_cm-1": 138, "symmetry": "T2", "relative_intensity": 26, "raman_active": true, "kinetic_energy": "Se 51%, Cu 47%"}, {"frequency_cm-1": 165, "symmetry": "T2", "relative_intensity": 9, "raman_active": true, "kinetic_energy": "Cu 64%, Se 20%, V 16%"}, {"frequency_cm-1": 191, "symmetry": "E", "relative_intensity": null, "raman_active": true, "kinetic_energy": "Se 100%"}, {"frequency_cm-1": 199, "symmetry": "T1", "relative_intensity": null, "raman_active": false, "kinetic_energy": "Se 58%, Cu 42%", "motion": "stretches Cu–Se"}, {"frequency_cm-1": 211, "symmetry": "T2", "relative_intensity": 0, "raman_active": true, "kinetic_energy": "Cu 51%, Se 49%", "motion": "stretches Cu–Se"}, {"frequency_cm-1": 231, "symmetry": "A1", "relative_intensity": null, "raman_active": true, "kinetic_energy": "Se 100%"}, {"frequency_cm-1": 350, "symmetry": "T2", "relative_intensity": 100, "raman_active": true, "kinetic_energy": "V 73%, Se 24%", "motion": "stretches V–Se"}]}, "structure": {"cell": {"a": 5.582}, "sites": [["Cu", "3c", 0, 0.5, 0.5], ["V", "1b", 0.5, 0.5, 0.5], ["Se", "4e", 0.2573, 0.2573, 0.2573]], "relaxed_in": "r²SCAN", "starting_structure": "a calculated one from the Materials Project"}, "ground_state": {"method": "r²SCAN", "program": "dft", "energy_above_hull_meV_per_atom": 0, "magnetic_order": "none"}, "notes_on_the_results": {"notes": ["The Born charges, as means over directions and each element's atoms, are 0.22 for Cu, 1.11 for V and −0.44 for Se. A line's dipole needn't follow from the mean Born charges, since their principal values run from −1.71 to 0.19 for Se. A flat surface's strongest phonon polariton, at which the permittivity is −1, lies at 353 cm⁻¹."]}, "run_times": {"this_property": ["r²SCAN DFPT Γ-point phonons, permittivity and Born charges with their ground state (8 atoms, 128 k-points, further k-points of its own for the field's response): 59 s on 4 vCPUs (AMD EPYC 9R45)."]}}